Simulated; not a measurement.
{"material": "amorphous Ti₈₅Pb₈Nb₇ oxide", "nominal_atomic_percent": {"Nb": 2.37, "O": 66.16, "Pb": 2.71, "Ti": 28.76}, "how_its_cells_were_made": "The learned potential PET-MAD-S 1.6 cooled 6 melts of about 100 atoms (starting temperature 3000 to 3400 K) at 65 to 74 K/ps, with its pressure corrected to DFT's, to 45% of their starting temperature, and then to 300 K in a few ps. VASP, in r²SCAN+rVV10 without spin, then relaxed each glass's atoms and volume at 0 K. Springs kept the hot anions from pairing. So fast a quench leaves more disorder than a real glass has, and the composition may really crystallise or unmix.", "cell": "Number 1 of 6. One cell's values scatter about the glass's.", "atoms_in_the_cell": {"Nb": 2, "O": 66, "Pb": 3, "Ti": 29}, "structure": {"method": "A learned potential's quench, last relaxed in r²SCAN+rVV10 by our DFT code.", "cubic_cell_side_angstrom": 10.596, "positions_angstrom": {"Nb": [[0.9, 9.61, 0.73], [2.5, 4.8, 7.0]], "O": [[10.1, 2.25, 3.47], [9.0, 3.7, 8.48], [9.44, 4.39, 4.91], [7.16, 9.16, 2.94], [6.34, 2.93, 8.64], [2.64, 10.44, 0.46], [0.57, 4.9, 7.02], [7.18, 1.95, 2.8], [1.78, 8.64, 9.71], [5.07, 0.37, 2.1], [8.3, 6.3, 8.83], [3.68, 8.75, 4.98], [2.74, 3.08, 7.81], [3.94, 8.82, 7.77], [7.96, 8.79, 5.9], [4.4, 0.7, 9.42], [0.04, 5.38, 10.03], [2.2, 6.57, 5.88], [2.28, 6.61, 0.86], [0.55, 0.62, 1.71], [5.73, 7.29, 5.34], [7.79, 4.77, 0.03], [5.51, 10.4, 4.81], [8.17, 0.78, 8.88], [5.93, 0.41, 7.33], [8.37, 4.04, 2.74], [9.49, 2.82, 0.66], [4.3, 8.01, 10.13], [3.82, 8.73, 2.19], [8.98, 8.85, 8.43], [3.45, 0.85, 6.4], [9.22, 6.53, 6.41], [8.82, 2.61, 6.28], [7.72, 6.43, 3.89], [8.37, 0.67, 4.69], [0.55, 7.4, 8.08], [4.28, 5.84, 6.82], [1.36, 3.0, 0.25], [6.27, 7.75, 7.95], [1.99, 10.5, 8.28], [10.4, 7.78, 0.1], [5.53, 5.55, 9.25], [1.24, 1.74, 5.58], [2.7, 5.93, 8.76], [5.05, 5.17, 4.24], [10.38, 0.36, 7.18], [8.87, 6.44, 1.82], [3.04, 6.55, 3.32], [10.36, 10.24, 9.88], [7.26, 5.06, 6.89], [0.4, 2.31, 8.5], [4.43, 2.34, 4.01], [8.59, 10.46, 1.19], [2.76, 3.95, 5.34], [0.1, 6.85, 4.17], [0.42, 5.11, 2.4], [2.64, 0.41, 3.69], [0.58, 8.88, 6.2], [0.95, 8.54, 2.3], [6.88, 3.6, 4.81], [5.72, 6.75, 1.81], [6.56, 10.16, 10.32], [6.71, 1.91, 0.33], [5.74, 3.92, 1.69], [7.77, 8.0, 0.34], [2.04, 2.84, 2.74]], "Pb": [[5.23, 2.66, 6.58], [3.65, 2.03, 0.74], [0.22, 10.45, 4.4]], "Ti": [[8.51, 2.59, 4.28], [9.32, 1.7, 7.78], [0.4, 2.41, 1.86], [0.44, 7.11, 6.1], [7.51, 3.42, 1.24], [6.6, 5.72, 5.15], [6.85, 0.52, 1.56], [1.73, 1.48, 7.34], [5.62, 3.55, 3.45], [3.9, 6.89, 5.01], [4.05, 7.29, 1.28], [7.28, 9.86, 4.68], [4.5, 10.02, 6.46], [7.31, 7.46, 2.18], [4.72, 6.95, 8.42], [9.49, 5.49, 3.39], [10.52, 3.52, 9.9], [1.37, 6.69, 2.65], [2.59, 2.33, 4.34], [9.26, 4.59, 6.76], [1.36, 6.71, 9.71], [8.37, 9.73, 10.15], [8.03, 7.69, 7.44], [0.41, 9.31, 8.2], [3.44, 9.71, 9.46], [9.03, 6.59, 10.54], [4.11, 10.07, 3.44], [6.28, 1.06, 9.1], [7.09, 4.7, 8.85]]}}, "density": {"method": "The volume that VASP's r²SCAN+rVV10 gave after the learned potential's quench.", "known_error": "It was 4% from the measured density (root mean square) in 45 oxide glasses and dense films.", "g_per_cm3": 4.54}, "thermal_conductivity": {"method": "Calculated by the harmonic theory of Allen and Feldman, in r²SCAN+rVV10 without spin, by our plane-wave PAW DFT code. That relaxed the cell's atoms again at its volume, to 0.003 eV/Å, and found its force constants by perturbation theory, at 500 eV and Γ. They were interpolated to 4×4×4 wavevectors, with the long-ranged forces of the Born charges. A mode's diffusivity sums its couplings to the others by the heat flux, and we gave that sum's delta function a Gaussian's standard deviation of 1.2 meV, which is four spacings of the lower half of the modes. The modes have Bose–Einstein statistics, and the structure is frozen at every temperature. Anharmonicity, the long free paths of sound waves, any electrons' heat and a film's interfaces are left out.", "known_error": "It usually reads low, and it failed its check on films. For about 55 bulk oxide glasses at room temperature, it gave a median 0.8 of the measured value, and 0.65 to 1.1 for eight in ten. About a quarter of those were measured as diffusivities, which we multiplied by our own heat capacities. For 19 oxide and nitride films the median was 0.8 too, but that range was 0.5 to 1.6, and it predicted the changes between one laboratory's films no better than assuming none. In–Zn and In–Ga–Zn oxides read 0.45 to 0.75, and no oxide of Hf or Zr could be checked. Other temperatures are nearly unchecked, and the cold values can be much lower still, as Si₃N₄'s was at 100 K.", "at_300_k_w_per_m_k": 1.08, "along_x_y_and_z_at_300_k_w_per_m_k": [1.05, 1.07, 1.13], "by_temperature_w_per_m_k": {"100 K": 0.466, "150 K": 0.702, "200 K": 0.874, "250 K": 0.996, "300 K": 1.08, "400 K": 1.19, "500 K": 1.25, "600 K": 1.29}}, "dielectric_response": {"method": "Perturbation theory in r²SCAN+rVV10 by our DFT code, on a shifted 2×2×2 mesh, with the ions' part from the harmonic modes at Γ. One soft mode can dominate that part in a cell.", "known_error": "These weren't themselves checked against measurements. In 356 oxide cells both constants were a median 2% above those of a method in VASP, whose static constant erred by about 25% against measured oxides. That one was 1.6 to 1.8 times too high for five of nine films with much La or Zr, and only 0.4 to 0.6 of the four highest measured constants, those of Nb₂O₅, SrTa₂O₆, LaLuO₃ and a bismuth borate.", "electronic_dielectric_constant": 5.6, "static_dielectric_constant": 33.2, "mean_born_charges_e": {"Nb": 6.72, "O": -2.72, "Pb": 3.44, "Ti": 5.37}}, "run_times": ["r²SCAN+rVV10 relaxation, perturbation theory with a field and Allen–Feldman sums in our DFT code (100 atoms): 584 s on 16 vCPUs (AMD EPYC)."]}